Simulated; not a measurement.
{"series": "Selective deposition: HfCp₂Cl₂ [dichlorobis(cyclopentadienyl)hafnium], with no inhibitor, on two surfaces. The first is each member in turn, and the second is amorphous SiO₂ with 4.1 OH per nm²", "what_changes": "the first surface", "about": "These values are gathered from the members' own records, and the series may have further members that aren't given here. A pair of members is compared in the methods that have both. The methods disagree on it if two put it in opposite orders, each by more than any stated margin, and it's otherwise too close to tell if one is within that margin. Signs are counted likewise. A percentage is null where the mean size is within the margin. Agreement between methods doesn't show that they're right.", "quantities": [{"quantity": "log₁₀ of the precursor's uptake on the first surface over that on the second, at 250 °C", "methods_and_checks": ["Plane-wave PAW DFT, on periodic slabs. Learned potentials quenched any glass and proposed the poses and paths, and r²SCAN+rVV10 refined the lowest, so it gives the structures, bond lengths and charges. The other functionals' energies are single points on those structures, with hybrids only where the slab has a gap. A lower pose or path may exist, and only a few sorts of first reaction were searched. Rates are by transition-state theory, with the precursor at 10 Pa, and some vibrations only estimated. They can't exceed the collisions, so methods that reach that limit agree whatever their barriers. The precursor's uptake is how often an empty site gains it for at least a second. Where the bound molecule stays that long, every collision is assumed to count, less any that a calculated saddle before that state turns back. Otherwise it's the collisions times the chance of its likeliest reaction that leaves its central atom there. It has a range where a product can fall back or carry that atom off, or where the whole molecule, if it ignored its neighbours, would fill most sites but leaves within a second, as the further step that uses that state up takes a second or no time. Where r²SCAN+rVV10 has a by-product leave within that second, its calculated exit is the further step, and gives no range. A method that gives a member such a range has no value for it, so the tallies leave it out, and can overstate the agreement. An H that splits off on a metal is assumed not to return. rev-vdW-DF2 and optB88-vdW are close kin, so their agreement shows little. A star marks what is bound to the surface, and ·H a molecule or ligand that has taken up a hydrogen. This method's transition states missed our check against measurements: r²SCAN+rVV10 put 18 of 19, mostly of small molecules on silicon and metals, lower against the gas than experiments do, and was off by 0.38 eV on average (76% of their mean size, or 3.7 decades in a rate at 250 °C), and rev-vdW-DF2 by 0.30 eV (59%). A second check judged r²SCAN+rVV10's mean errors by pass marks that we fixed beforehand. Its measurements are mostly of small molecules, and its desorptions mostly of weakly bound ones, near 200 K. The 55 free-energy barriers to desorption from metals were 22% off, mostly too high, which passes, but is no better than guessing one value for all (rev-vdW-DF2 was 30% off, mostly too low, and misses). Without Au and Ag r²SCAN+rVV10's error is 32%, which would miss. The 31 on bare oxides and graphite were 18% off, which passes (rev-vdW-DF2 was 29% off, and misses). The 20 prefactors of desorption were 1.5 decades off, mostly too high, which only just passes, but is no better than guessing one value for all. The 16 free-energy barriers to a first reaction on metals were 26% off, mostly too low, which misses (rev-vdW-DF2 was 26% off, mostly too low, and misses). The 14 free-energy barriers to a layer's decomposition on metals were 51% off, mostly too high, which misses, and is no better than guessing one value for all (rev-vdW-DF2 was 50% off, and misses). The worst was four times too high, in a perfect layer that left its fragments no free site, and 3 more layers gave no value. The 10 chances that a precursor reacts at a collision were 4.2 decades off, too high in 8, which misses, and is no better than guessing one value for all (rev-vdW-DF2 was 4.0 decades off, too high in 8, and misses). About half of those references are our estimates from the dose that saturates a face, whereas the calculation is for its best site. The 12 chances that H₂ or CH₄ reacts at a collision with a metal were 1.6 decades off, too high in 12, which passes (rev-vdW-DF2 was 1.0 decades off, too high in 10, and passes). The 43 full layers' densities were 27% off, which misses. On metals the outcome was right for 42 of 43 molecules that react on heating, and 18 of 27 that leave whole, which misses. Another 5 of its slowest cases hadn't ended. No rate was checked for a precursor of Mo, Ru or Hf, on a native oxide, or for any precursor on a layer. Such calculations failed our test of whether they predict a measured selectivity. A kinetic rule, which we fixed beforehand, turned their energies into a call of growth on one surface, on the other, or with no selectivity. It was right for 22 of 50 published cases (44%), where always saying “no selectivity” is right for 25. Of the 25 selective cases it got 6 and had 3 backwards, and it called 9 of the other 25 selective. Where all the functionals agreed it was right for 19 of 38. On 24 further cases it got 11, as does that same guess. This tests the slabs, the energies and that rule together, and says nothing of any one energy's accuracy. The simpler comparisons of rates that are given here weren't tested themselves, and neither they nor the methods' agreement should be read as a forecast of whether or where a film grows. Each surface is one small, ideal patch, which is taken to stay as it is. A rate is that of the most reactive site that was found, however scarce, so a face with few such sites can seem as reactive as one with many. Steps, grain boundaries, dirt, later reactions, the precursor's decomposition in the gas and the growth of nuclei are left out, so a ratio of first steps' rates isn't a film's selectivity."], "members": [{"member": "Cu₂O(100) with 5.6 bridging OH per nm² (a model of copper's native oxide)", "note": "By r²SCAN+rVV10, on oxidised Cu the precursor is taken up by reacting (O–H* + HfCp₂Cl₂ → O–Hf(C₅H₅)₂Cl* + HCl), at about 10^4 s⁻¹. On SiO₂ the precursor is taken up by reacting (O–H* + HfCp₂Cl₂ → O–Hf(C₅H₅)₂Cl* + HCl), at about 10^1 s⁻¹. On SiO₂ that reaction may have an easier way than the one that is given, so the rate may be too low. Its calculated uptake is at least tenfold faster on oxidised Cu by all 4 methods. It's over 1 s⁻¹ on both by r²SCAN+rVV10, optB88-vdW and HSE06-D3(BJ). Its reaction on SiO₂ has these doubts. A path with a saddle 0.41 eV lower was passed over, for its poorer product or its other stages.", "r²SCAN+rVV10": 2.9, "optB88-vdW": 1.9, "HSE06-D3(BJ)": 2.8}, {"member": "Si(100)-(2×1), with one H on each dimer atom", "note": "By r²SCAN+rVV10, on H-terminated Si the precursor is taken up by reacting (Si–H* + HfCp₂Cl₂ → Si–Hf(C₅H₅)Cl₂* + CpH), at under 10^-10 s⁻¹, or at about 10^-10 s⁻¹ if the product of another path (Si–H* + HfCp₂Cl₂ → Si–Cl* + HfH(C₅H₅)₂Cl), which can fall back or desorb, is used up at once. On SiO₂ the precursor is taken up by reacting (O–H* + HfCp₂Cl₂ → O–Hf(C₅H₅)₂Cl* + HCl), at about 10^1 s⁻¹. On SiO₂ that reaction may have an easier way than the one that is given, so the rate may be too low. Its calculated uptake is at least tenfold faster on SiO₂ by all 5 methods. Its reaction on SiO₂ has these doubts. A path with a saddle 0.41 eV lower was passed over, for its poorer product or its other stages. Our H-terminated Si(100) is taken to keep all its H, but a dimer's loss of H₂ costs only 2.2 eV on average in r²SCAN+rVV10. So a hot face has some bare dimers, whose reactions are left out, and can outweigh those that are given."}, {"member": "TiN(111), with a full layer of O in the places of the next N, and H on one O in three", "note": "By r²SCAN+rVV10, on oxidised TiN the precursor is taken up by reacting (O–H* + HfCp₂Cl₂ → O–Hf(C₅H₅)₂Cl* + HCl), at about 10^-7 s⁻¹. On oxidised TiN that reaction may have an easier way than the one that is given, so the rate may be too low. On SiO₂ the precursor is taken up by reacting (O–H* + HfCp₂Cl₂ → O–Hf(C₅H₅)₂Cl* + HCl), at about 10^1 s⁻¹. On SiO₂ that reaction may have an easier way than the one that is given, so the rate may be too low. Its calculated uptake is at least tenfold faster on SiO₂ by all 3 methods. Its reaction on oxidised TiN has these doubts. Another proposed path, which might be lower, came to nothing in DFT. Its reaction on SiO₂ has these doubts. A path with a saddle 0.41 eV lower was passed over, for its poorer product or its other stages. Our oxidised TiN ends in a closed, ordered layer, in which each O is bonded to three Ti, with no terminal OH or open Ti. In r²SCAN+rVV10 at 250 °C, eight inhibitors reacted 3 to 26 decades more slowly on it than on our amorphous TiO₂, so a real, disordered oxide on TiN may be far more reactive.", "r²SCAN+rVV10": -7.9, "rev-vdW-DF2": -7.8, "optB88-vdW": -7.3}, {"member": "a disordered RuO₂ layer on Ru(0001), with 3.8 OH per nm² (a model of ruthenium's native oxide)", "note": "By r²SCAN+rVV10, on oxidised Ru the precursor is taken up by reacting (O–H* + HfCp₂Cl₂ → O–Hf(C₅H₅)₂Cl* + HCl), at about 10^4 s⁻¹. On SiO₂ the precursor is taken up by reacting (O–H* + HfCp₂Cl₂ → O–Hf(C₅H₅)₂Cl* + HCl), at about 10^1 s⁻¹. On SiO₂ that reaction may have an easier way than the one that is given, so the rate may be too low. Its calculated uptake is at least tenfold faster on oxidised Ru by all 3 methods. It's over 1 s⁻¹ on both by r²SCAN+rVV10 and optB88-vdW. Its binding on oxidised Ru has these doubts. The face has rearranged under the bound molecule, in that 2 of its Ru–O bonds parted. The binding includes that, and no barrier to it was searched for. Its reaction on oxidised Ru has these doubts. Another proposed path, which might be lower, came to nothing in DFT. Its reaction on SiO₂ has these doubts. A path with a saddle 0.41 eV lower was passed over, for its poorer product or its other stages.", "r²SCAN+rVV10": 3.0, "rev-vdW-DF2": 4.2, "optB88-vdW": 2.2}, {"member": "amorphous Si₃N₄ with 4.3 NH₂ and 4.3 NH per nm²", "note": "By r²SCAN+rVV10, on Si₃N₄ the precursor is taken up by reacting (N–H* + HfCp₂Cl₂ → N–Hf(C₅H₅)₂Cl* + HCl), at about 10^-3 s⁻¹. On SiO₂ the precursor is taken up by reacting (O–H* + HfCp₂Cl₂ → O–Hf(C₅H₅)₂Cl* + HCl), at about 10^1 s⁻¹. On SiO₂ that reaction may have an easier way than the one that is given, so the rate may be too low. Its calculated uptake is at least tenfold faster on SiO₂ by all 5 methods. Its reaction on Si₃N₄ has these doubts. At its path's end the HCl has given its proton to another atom, so its desorption energy includes its forming again. Its reaction on SiO₂ has these doubts. A path with a saddle 0.41 eV lower was passed over, for its poorer product or its other stages.", "r²SCAN+rVV10": -4.2, "rev-vdW-DF2": -2.8, "optB88-vdW": -3.5, "HSE06-D3(BJ)": -2.7, "ωB97M-V": -3.3}, {"member": "amorphous WO₃ with 4.1 OH per nm² (a model of tungsten's native oxide)", "note": "By r²SCAN+rVV10, on oxidised W the precursor is taken up by reacting (O–H* + HfCp₂Cl₂ → O–Hf(C₅H₅)₂Cl* + HCl), at about 10^2 s⁻¹, or at about 10^4 s⁻¹ if the product of another path (HfCp₂Cl₂ → Hf(C₅H₅)₂Cl* + Cl*), which can fall back, is used up at once. On oxidised W that reaction may have an easier way than the one that is given, so the rate may be too low. On SiO₂ the precursor is taken up by reacting (O–H* + HfCp₂Cl₂ → O–Hf(C₅H₅)₂Cl* + HCl), at about 10^1 s⁻¹. On SiO₂ that reaction may have an easier way than the one that is given, so the rate may be too low. Its calculated uptake is left undecided between the two by r²SCAN+rVV10 and rev-vdW-DF2, but at least tenfold faster on oxidised W by optB88-vdW and HSE06-D3(BJ), but within tenfold on the two by ωB97M-V. It's over 1 s⁻¹ on both by r²SCAN+rVV10, optB88-vdW, HSE06-D3(BJ) and ωB97M-V. Its binding on oxidised W has these doubts. D3's coefficients for W switch near these structures, by a step of about 0.13 eV for each such atom, so HSE06-D3(BJ)'s values are less sure. Its reaction on oxidised W has these doubts. Its reaction on SiO₂ has these doubts. A path with a saddle 0.41 eV lower was passed over, for its poorer product or its other stages.", "optB88-vdW": 1.3, "HSE06-D3(BJ)": 2.1, "ωB97M-V": -0.2}, {"member": "bare C54-TiSi₂(001)", "note": "By r²SCAN+rVV10, on TiSi₂(001) the precursor binds by 2.4 eV and stays, and is assumed to be taken up at every collision, which is an upper limit, as any barrier on its way in is left out. On TiSi₂(001) its bound state already has a bond far longer than in the gas, and so is partly reacted. On SiO₂ the precursor is taken up by reacting (O–H* + HfCp₂Cl₂ → O–Hf(C₅H₅)₂Cl* + HCl), at about 10^1 s⁻¹. On SiO₂ that reaction may have an easier way than the one that is given, so the rate may be too low. Its calculated uptake is at least tenfold faster on TiSi₂(001) by all 3 methods. It's over 1 s⁻¹ on both by r²SCAN+rVV10 and optB88-vdW. Its binding on TiSi₂(001) has these doubts. The bound molecule has a bond far longer than in the gas (Hf–C, by 79%), so it's only loosely called whole. Its binding, and the barriers that count from it, are those of a molecule that has already opened or partly come apart. Its reaction on SiO₂ has these doubts. A path with a saddle 0.41 eV lower was passed over, for its poorer product or its other stages.", "r²SCAN+rVV10": 3.0, "rev-vdW-DF2": 4.5, "optB88-vdW": 2.2}, {"member": "bare Co(0001)", "note": "By r²SCAN+rVV10, on Co(0001) the precursor is taken up by reacting (HfCp₂Cl₂ → C₁₀H₉Cl₂Hf* + H*, by C–H scission), at about 10^4 s⁻¹. On Co(0001) that holds only if the H that it loses doesn't return. On SiO₂ the precursor is taken up by reacting (O–H* + HfCp₂Cl₂ → O–Hf(C₅H₅)₂Cl* + HCl), at about 10^1 s⁻¹. On SiO₂ that reaction may have an easier way than the one that is given, so the rate may be too low. Its calculated uptake is at least tenfold faster on Co(0001) by all 3 methods. It's over 1 s⁻¹ on both by r²SCAN+rVV10 and optB88-vdW. Its binding on Co(0001) has these doubts. The bound molecule comes within 2.3 Å of its periodic image, so its energy includes that contact. The bound molecule has a bond far longer than in the gas (Hf–C, by 94%), so it's only loosely called whole. Its binding, and the barriers that count from it, are those of a molecule that has already opened or partly come apart. Its reaction on Co(0001) has these doubts. Its reaction energy is that of a lower form of the product, to which no way was calculated. Its reaction on SiO₂ has these doubts. A path with a saddle 0.41 eV lower was passed over, for its poorer product or its other stages.", "r²SCAN+rVV10": 3.0, "rev-vdW-DF2": 4.5, "optB88-vdW": 2.2}, {"member": "bare Cu(111)", "note": "By r²SCAN+rVV10, on Cu(111) the precursor is taken up by reacting (HfCp₂Cl₂ → C₁₀H₉Cl₂Hf* + H*, by C–H scission), at about 10^-1 s⁻¹, or at about 10^4 s⁻¹ if the product of another path (HfCp₂Cl₂ → Hf(C₅H₅)₂Cl* + Cl*), which can fall back, is used up at once. On Cu(111) that holds only if the H that it loses doesn't return, which is unlikely unless it reacts further, as the step is uphill in free energy even with that H gone as H₂. On SiO₂ the precursor is taken up by reacting (O–H* + HfCp₂Cl₂ → O–Hf(C₅H₅)₂Cl* + HCl), at about 10^1 s⁻¹. On SiO₂ that reaction may have an easier way than the one that is given, so the rate may be too low. Its calculated uptake is left undecided between the two by all 3 methods. Its reaction on SiO₂ has these doubts. A path with a saddle 0.41 eV lower was passed over, for its poorer product or its other stages."}, {"member": "bare Mo(110)", "note": "By r²SCAN+rVV10, on Mo(110) the precursor binds by 2.4 eV and stays, and is assumed to be taken up at every collision, which is an upper limit, as any barrier on its way in is left out. On SiO₂ the precursor is taken up by reacting (O–H* + HfCp₂Cl₂ → O–Hf(C₅H₅)₂Cl* + HCl), at about 10^1 s⁻¹. On SiO₂ that reaction may have an easier way than the one that is given, so the rate may be too low. Its calculated uptake is at least tenfold faster on Mo(110) by all 3 methods. It's over 1 s⁻¹ on both by r²SCAN+rVV10 and optB88-vdW. Its reaction on SiO₂ has these doubts. A path with a saddle 0.41 eV lower was passed over, for its poorer product or its other stages.", "r²SCAN+rVV10": 3.0, "rev-vdW-DF2": 4.5, "optB88-vdW": 2.2}, {"member": "bare Pt(111)", "note": "By r²SCAN+rVV10, on Pt(111) the precursor is taken up by reacting (HfCp₂Cl₂ → C₁₀H₉Cl₂Hf* + H*, by C–H scission), at about 10^4 s⁻¹. On Pt(111) that holds only if the H that it loses doesn't return. On SiO₂ the precursor is taken up by reacting (O–H* + HfCp₂Cl₂ → O–Hf(C₅H₅)₂Cl* + HCl), at about 10^1 s⁻¹. On SiO₂ that reaction may have an easier way than the one that is given, so the rate may be too low. Its calculated uptake is at least tenfold faster on Pt(111) by all 3 methods. It's over 1 s⁻¹ on both by r²SCAN+rVV10 and optB88-vdW. Its binding on Pt(111) has these doubts. The lowest pose, at -1.96 eV in r²SCAN+rVV10, has one of the molecule's own bonds open. It isn't taken as the bound molecule, as a reaction's path opens such a bond on its way. That can be easy, and a molecule that settles in that pose is held more firmly, and may face higher barriers, than is given. The program warned of the electronic state or energy of the bound molecule (unconfirmed nonmagnetic state). Its reaction on Pt(111) has these doubts. Another proposed path, which might be lower, came to nothing in DFT. Its reaction energy is that of a lower form of the product, to which no way was calculated. Its reaction on SiO₂ has these doubts. A path with a saddle 0.41 eV lower was passed over, for its poorer product or its other stages.", "r²SCAN+rVV10": 3.0, "rev-vdW-DF2": 4.5, "optB88-vdW": 2.2}, {"member": "bare TiN(100)", "note": "By r²SCAN+rVV10, on TiN(100) the precursor is taken up by reacting (HfCp₂Cl₂ → Hf(C₅H₅)Cl₂* + C₅H₅*), at about 10^0 s⁻¹, or at about 10^4 s⁻¹ if the product of another path (HfCp₂Cl₂ → Hf(C₅H₅)₂Cl* + Cl*), which can fall back, is used up at once. On TiN(100) that reaction may have an easier way than the one that is given, so the rate may be too low. On SiO₂ the precursor is taken up by reacting (O–H* + HfCp₂Cl₂ → O–Hf(C₅H₅)₂Cl* + HCl), at about 10^1 s⁻¹. On SiO₂ that reaction may have an easier way than the one that is given, so the rate may be too low. Its calculated uptake is left undecided between the two by all 3 methods. It's over 1 s⁻¹ on both by optB88-vdW. Its reaction on TiN(100) has these doubts. Its reaction energy is that of a lower form of the product, to which no way was calculated. Its reaction on SiO₂ has these doubts. A path with a saddle 0.41 eV lower was passed over, for its poorer product or its other stages."}, {"member": "bare W(110)", "note": "By r²SCAN+rVV10, on W(110) the precursor binds by 2.3 eV and stays, and is assumed to be taken up at every collision, which is an upper limit, as any barrier on its way in is left out. On W(110) its bound state already has a bond far longer than in the gas, and so is partly reacted. On SiO₂ the precursor is taken up by reacting (O–H* + HfCp₂Cl₂ → O–Hf(C₅H₅)₂Cl* + HCl), at about 10^1 s⁻¹. On SiO₂ that reaction may have an easier way than the one that is given, so the rate may be too low. Its calculated uptake is at least tenfold faster on W(110) by all 3 methods. It's over 1 s⁻¹ on both by r²SCAN+rVV10 and optB88-vdW. Its binding on W(110) has these doubts. The bound molecule has a bond far longer than in the gas (Hf–C, by 23%), so it's only loosely called whole. Its reaction on SiO₂ has these doubts. A path with a saddle 0.41 eV lower was passed over, for its poorer product or its other stages.", "r²SCAN+rVV10": 3.0, "rev-vdW-DF2": 4.5, "optB88-vdW": 2.2}, {"member": "bare cubic TaN(100), distorted", "note": "By r²SCAN+rVV10, on TaN(100) the precursor binds by 2.7 eV and stays, and is assumed to be taken up at every collision, which is an upper limit, as any barrier on its way in is left out. On SiO₂ the precursor is taken up by reacting (O–H* + HfCp₂Cl₂ → O–Hf(C₅H₅)₂Cl* + HCl), at about 10^1 s⁻¹. On SiO₂ that reaction may have an easier way than the one that is given, so the rate may be too low. Its calculated uptake is at least tenfold faster on TaN(100) by all 3 methods. It's over 1 s⁻¹ on both by r²SCAN+rVV10 and optB88-vdW. Its binding on TaN(100) has these doubts. The single point of the bound molecule has a force of 0.11 eV/Å, where the run that made its structure had 0.03. That run had no spin, and the single point has moments. The program warned of the electronic state or energy of the bound molecule (changed order). Its reaction on SiO₂ has these doubts. A path with a saddle 0.41 eV lower was passed over, for its poorer product or its other stages. Our TaN(100) has only three planes, which may be too few. ", "r²SCAN+rVV10": 3.0, "rev-vdW-DF2": 4.5, "optB88-vdW": 2.2}, {"member": "wurtzite CoO(0001) with 5.7 bridging OH per nm² (a model of cobalt's native oxide)", "note": "By r²SCAN+rVV10, on oxidised Co the precursor is taken up by reacting (O–H* + HfCp₂Cl₂ → O–Hf(C₅H₅)Cl₂* + CpH), at about 10^4 s⁻¹. On oxidised Co part of that reaction's way has no calculated top, so the rate may be too high. On SiO₂ the precursor is taken up by reacting (O–H* + HfCp₂Cl₂ → O–Hf(C₅H₅)₂Cl* + HCl), at about 10^1 s⁻¹. On SiO₂ that reaction may have an easier way than the one that is given, so the rate may be too low. Its calculated uptake is at least tenfold faster on oxidised Co by all 4 methods. It's over 1 s⁻¹ on both by r²SCAN+rVV10, optB88-vdW and HSE06-D3(BJ). Its binding on oxidised Co has these doubts. The face has rearranged under the bound molecule, in that 2 of its Co–O bonds parted. The binding includes that, and no barrier to it was searched for. The bound molecule has a bond far longer than in the gas (Hf–C, by 53%), so it's only loosely called whole. Its binding, and the barriers that count from it, are those of a molecule that has already opened or partly come apart. Its reaction on oxidised Co has these doubts. A path with a saddle 0.43 eV lower was passed over, for its poorer product or its other stages. Its reaction on SiO₂ has these doubts. A path with a saddle 0.41 eV lower was passed over, for its poorer product or its other stages. On the cobalt oxide, rev-vdW-DF2 and optB88-vdW nearly close the slab's gap (to 0.1 and 0.2 eV, against 0.9 in r²SCAN+rVV10 and 2.6 in HSE06-D3(BJ)), so their values there deserve less trust. For two layers' loss by heat they put the products 0.4 to 1.1 eV (18 to 36%) below r²SCAN+rVV10's, where HSE06-D3(BJ) put them 0.3 eV above.", "r²SCAN+rVV10": 3.0, "rev-vdW-DF2": 4.5, "optB88-vdW": 2.2, "HSE06-D3(BJ)": 2.8}]}, {"quantity": "the precursor's binding energy on the first clean surface less that on the second, in eV, which is negative where the first binds it more strongly", "methods_and_checks": ["Plane-wave PAW DFT, on periodic slabs. Learned potentials quenched any glass and proposed the poses and paths, and r²SCAN+rVV10 refined the lowest, so it gives the structures, bond lengths and charges. The other functionals' energies are single points on those structures, with hybrids only where the slab has a gap. A lower pose or path may exist, and only a few sorts of first reaction were searched. This method's transition states missed our check against measurements: r²SCAN+rVV10 put 18 of 19, mostly of small molecules on silicon and metals, lower against the gas than experiments do, and was off by 0.38 eV on average (76% of their mean size, or 3.7 decades in a rate at 250 °C), and rev-vdW-DF2 by 0.30 eV (59%). A second check judged r²SCAN+rVV10's mean errors by pass marks that we fixed beforehand. Its measurements are mostly of small molecules, and its desorptions mostly of weakly bound ones, near 200 K. The 55 free-energy barriers to desorption from metals were 22% off, mostly too high, which passes, but is no better than guessing one value for all (rev-vdW-DF2 was 30% off, mostly too low, and misses). Without Au and Ag r²SCAN+rVV10's error is 32%, which would miss. The 31 on bare oxides and graphite were 18% off, which passes (rev-vdW-DF2 was 29% off, and misses). The 20 prefactors of desorption were 1.5 decades off, mostly too high, which only just passes, but is no better than guessing one value for all. The 16 free-energy barriers to a first reaction on metals were 26% off, mostly too low, which misses (rev-vdW-DF2 was 26% off, mostly too low, and misses). The 14 free-energy barriers to a layer's decomposition on metals were 51% off, mostly too high, which misses, and is no better than guessing one value for all (rev-vdW-DF2 was 50% off, and misses). The worst was four times too high, in a perfect layer that left its fragments no free site, and 3 more layers gave no value. The 10 chances that a precursor reacts at a collision were 4.2 decades off, too high in 8, which misses, and is no better than guessing one value for all (rev-vdW-DF2 was 4.0 decades off, too high in 8, and misses). About half of those references are our estimates from the dose that saturates a face, whereas the calculation is for its best site. The 12 chances that H₂ or CH₄ reacts at a collision with a metal were 1.6 decades off, too high in 12, which passes (rev-vdW-DF2 was 1.0 decades off, too high in 10, and passes). The 43 full layers' densities were 27% off, which misses. On metals the outcome was right for 42 of 43 molecules that react on heating, and 18 of 27 that leave whole, which misses. Another 5 of its slowest cases hadn't ended. No rate was checked for a precursor of Mo, Ru or Hf, on a native oxide, or for any precursor on a layer. These are calculated steps on ideal slabs, and no forecast of whether or where a film grows, even where the methods agree. A rule that we built on such steps called 22 of 50 published cases of selective deposition rightly (44%), where always saying “no selectivity” gets 25."], "members": [{"member": "Cu₂O(100) with 5.6 bridging OH per nm² (a model of copper's native oxide)", "r²SCAN+rVV10": 0.04, "rev-vdW-DF2": 0.28, "optB88-vdW": 0.37, "HSE06-D3(BJ)": 0.06}, {"member": "Si(100)-(2×1), with one H on each dimer atom", "note": "Our H-terminated Si(100) is taken to keep all its H, but a dimer's loss of H₂ costs only 2.2 eV on average in r²SCAN+rVV10. So a hot face has some bare dimers, whose reactions are left out, and can outweigh those that are given.", "r²SCAN+rVV10": 0.76, "rev-vdW-DF2": 0.68, "optB88-vdW": 0.83, "HSE06-D3(BJ)": 0.76, "ωB97M-V": 0.66}, {"member": "TiN(111), with a full layer of O in the places of the next N, and H on one O in three", "note": "Our oxidised TiN ends in a closed, ordered layer, in which each O is bonded to three Ti, with no terminal OH or open Ti. In r²SCAN+rVV10 at 250 °C, eight inhibitors reacted 3 to 26 decades more slowly on it than on our amorphous TiO₂, so a real, disordered oxide on TiN may be far more reactive.", "r²SCAN+rVV10": 0.24, "rev-vdW-DF2": 0.28, "optB88-vdW": 0.39}, {"member": "a disordered RuO₂ layer on Ru(0001), with 3.8 OH per nm² (a model of ruthenium's native oxide)", "note": "Its binding on oxidised Ru has these doubts. The face has rearranged under the bound molecule, in that 2 of its Ru–O bonds parted. The binding includes that, and no barrier to it was searched for.", "r²SCAN+rVV10": -0.22, "rev-vdW-DF2": -0.01, "optB88-vdW": 0.04}, {"member": "amorphous Si₃N₄ with 4.3 NH₂ and 4.3 NH per nm²", "r²SCAN+rVV10": 0.35, "rev-vdW-DF2": 0.37, "optB88-vdW": 0.48, "HSE06-D3(BJ)": 0.39, "ωB97M-V": 0.3}, {"member": "amorphous WO₃ with 4.1 OH per nm² (a model of tungsten's native oxide)", "note": "Its binding on oxidised W has these doubts. D3's coefficients for W switch near these structures, by a step of about 0.13 eV for each such atom, so HSE06-D3(BJ)'s values are less sure.", "r²SCAN+rVV10": 0.3, "rev-vdW-DF2": 0.33, "optB88-vdW": 0.4, "HSE06-D3(BJ)": 0.27, "ωB97M-V": 0.35}, {"member": "bare C54-TiSi₂(001)", "note": "Its binding on TiSi₂(001) has these doubts. The bound molecule has a bond far longer than in the gas (Hf–C, by 79%), so it's only loosely called whole. Its binding, and the barriers that count from it, are those of a molecule that has already opened or partly come apart.", "r²SCAN+rVV10": -1.07, "rev-vdW-DF2": -1.1, "optB88-vdW": -0.81}, {"member": "bare Co(0001)", "note": "Its binding on Co(0001) has these doubts. The bound molecule comes within 2.3 Å of its periodic image, so its energy includes that contact. The bound molecule has a bond far longer than in the gas (Hf–C, by 94%), so it's only loosely called whole. Its binding, and the barriers that count from it, are those of a molecule that has already opened or partly come apart.", "r²SCAN+rVV10": -0.47, "rev-vdW-DF2": -0.5, "optB88-vdW": -0.02}, {"member": "bare Cu(111)", "r²SCAN+rVV10": 0.31, "rev-vdW-DF2": 0.47, "optB88-vdW": 0.63}, {"member": "bare Mo(110)", "r²SCAN+rVV10": -1.13, "rev-vdW-DF2": -0.89, "optB88-vdW": -0.49}, {"member": "bare Pt(111)", "note": "Its binding on Pt(111) has these doubts. The lowest pose, at -1.96 eV in r²SCAN+rVV10, has one of the molecule's own bonds open. It isn't taken as the bound molecule, as a reaction's path opens such a bond on its way. That can be easy, and a molecule that settles in that pose is held more firmly, and may face higher barriers, than is given. The program warned of the electronic state or energy of the bound molecule (unconfirmed nonmagnetic state).", "r²SCAN+rVV10": -0.34, "rev-vdW-DF2": 0.03, "optB88-vdW": 0.25}, {"member": "bare TiN(100)", "r²SCAN+rVV10": -0.01, "rev-vdW-DF2": 0.19, "optB88-vdW": 0.32}, {"member": "bare W(110)", "note": "Its binding on W(110) has these doubts. The bound molecule has a bond far longer than in the gas (Hf–C, by 23%), so it's only loosely called whole.", "r²SCAN+rVV10": -1.03, "rev-vdW-DF2": -0.67, "optB88-vdW": -0.03}, {"member": "bare cubic TaN(100), distorted", "note": "Its binding on TaN(100) has these doubts. The single point of the bound molecule has a force of 0.11 eV/Å, where the run that made its structure had 0.03. That run had no spin, and the single point has moments. The program warned of the electronic state or energy of the bound molecule (changed order). Our TaN(100) has only three planes, which may be too few. ", "r²SCAN+rVV10": -1.39, "rev-vdW-DF2": -0.99, "optB88-vdW": -0.87}, {"member": "wurtzite CoO(0001) with 5.7 bridging OH per nm² (a model of cobalt's native oxide)", "note": "Its binding on oxidised Co has these doubts. The face has rearranged under the bound molecule, in that 2 of its Co–O bonds parted. The binding includes that, and no barrier to it was searched for. The bound molecule has a bond far longer than in the gas (Hf–C, by 53%), so it's only loosely called whole. Its binding, and the barriers that count from it, are those of a molecule that has already opened or partly come apart. On the cobalt oxide, rev-vdW-DF2 and optB88-vdW nearly close the slab's gap (to 0.1 and 0.2 eV, against 0.9 in r²SCAN+rVV10 and 2.6 in HSE06-D3(BJ)), so their values there deserve less trust. For two layers' loss by heat they put the products 0.4 to 1.1 eV (18 to 36%) below r²SCAN+rVV10's, where HSE06-D3(BJ) put them 0.3 eV above.", "r²SCAN+rVV10": -0.54, "rev-vdW-DF2": -0.27, "optB88-vdW": -0.27, "HSE06-D3(BJ)": -0.47}]}]}